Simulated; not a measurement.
{"formula": "BaSrMg2", "space_group": "Fm-3m", "property": "orbital make-up of the electronic states", "method": {"name": "r²SCAN, with Löwdin's projections of the states", "program": "our DFT code", "known_error": "In our tests on 61 crystals, our DFT code and VASP agreed within 0.05 eV on a centre and 1 point on a share nine times in ten, but another choice of orbitals often changes a share by 10 to 60% of itself, and typically moves a centre by 0.1 eV, or by 0.3 for an early metal's d and 0.7 for a metal's p."}, "notes": ["Our DFT code projects the states on free atoms' orbitals, made orthogonal by Löwdin's method, and our own script averages over energy, so counts and shares are approximate.", "A shell's centre is the mean energy of the middle 80% of its filled states, over all its element's atoms, and its marks are the means around their 10% and 90% points. Its count includes its share of the bonds, so a formally empty shell has one too.", "Energies are from the Fermi level, and states are counted down to −17 eV. A shell may have gaps between its marks, so its centre is a mean and needn't be a level. Weight in a distant band can pull a mark far out, and the centre too.", "Densities of states are of both spins, and are converged to about 5%, except beside narrow peaks and in dips. Those at the Fermi level are averaged over about 0.1 eV, so beside a steep edge they take in its tail.", "The rest of the states lies in shells that aren't named, such as most elements' outer s, or in no orbital, as between the atoms. Most metals' empty p shells aren't projected on, so their neighbours' counts and shares take in part of that weight.", "The empty d shells of Ba and Sr are projected on for the shares, and not for the counts.", "The d shells of Ba and Sr are wide enough to take in part of the neighbours' states, so their weight at the Fermi level can be too high.", "These states are calculated without spin–orbit coupling, which would split Ba 5p."], "values": {"filled_shells": {"Ba 5p": {"electrons_per_atom": 6.0, "centre_eV": -14.09, "lower_mark_eV": -14.1, "upper_mark_eV": -14.1}}, "states_at_the_fermi_level_per_eV_per_atom": 0.88, "mean_states_per_eV_per_atom_in_ranges_from_the_fermi_level": {"−1.5 to 0 eV": 0.64, "−0.3 to 0 eV": 0.92, "0 to 0.3 eV": 0.92, "0 to 1.5 eV": 0.7}, "shares_at_the_fermi_level_percent": {"Ba 5d": 39, "Sr 4d": 26, "the rest": 35}, "states_at_the_fermi_level_per_eV_per_atom_of_its_element": {"Ba 5d": 1.38, "Sr 4d": 0.89}}, "structure": {"cell": {"a": 8.575}, "sites": [["Ba", "4a", 0, 0, 0], ["Sr", "4b", 0.5, 0.5, 0.5], ["Mg", "8c", 0.25, 0.25, 0.25]], "relaxed_in": "r²SCAN", "starting_structure": "a calculated one from the Alexandria database"}, "ground_state": {"method": "r²SCAN", "program": "our DFT code", "energy_above_hull_meV_per_atom": 38, "magnetic_order": "none"}, "notes_on_the_results": {"notes": ["Within 1.5 eV of the Fermi level the density of states, per eV and atom and averaged over about 0.1 eV, is highest (1.16) at −0.50 eV. It stays above half of that from −0.72 to +1.08 eV. Within 1.5 eV of the Fermi level it is lowest (0.29) at the lower end of that range."]}, "run_times": {"this_property": ["Our DFT code, r²SCAN single point with density of states, 2 runs (4 atoms, 7×7×7 k-mesh, 13×13×13 k-mesh for the density of states): 11 to 12 s each on 4 vCPUs (AMD EPYC).", "Of these, the runs added for the analysis of the shells (methods run: r²SCAN) used 48 vCPU-seconds.", "Of these, the runs added for the analysis of the Fermi level (methods run: r²SCAN) used 44 vCPU-seconds.", "A calculation may also rest on runs that weren't added for it."]}}